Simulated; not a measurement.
{"formula": "K3Np2ZrS6", "space_group": "C2/m", "property": "Bader charges", "method": {"name": "r²SCAN+rVV10, with Bader's analysis of the density", "program": "our DFT code", "known_error": "In our tests on over 100 crystals, our DFT code's and VASP's mean charges of an element differed by 0.01 e in the median, and by about 0.3 e at most, in perchlorates, where our DFT code's match a calculation with all the electrons."}, "notes": ["A Bader charge is not an oxidation state: in a salt it's usually smaller, and in an alloy it also counts how the atoms share the space.", "Our own script averages the atoms' charges, and gives any maximum of the density on a bond between two like atoms of a non-metal or metalloid to those atoms.", "Electrons between the atoms, as in an electride, count as an atom's unless the density has a maximum there.", "The values leave out spin–orbit coupling.", "The remaining notes are on the crystal's structure and ground state.", "A partly filled 5f shell has several states in r²SCAN, and a calculation can end in one that is up to 0.1 eV per atom above the lowest, with another gap and another ranking of the magnetic orders. In our tests, r²SCAN's volumes for metals with moments on uranium, plutonium or americium ran from 6% too small to 15% too large.", "The ground state's moments on neptunium are the spins alone, without the orbital moments that spin–orbit coupling brings. The real moments on neptunium, and their order, may be quite different, and in many such metals they vanish.", "DFT can miss strong correlation in the 5f bands of neptunium, so the real states at the Fermi level may be quite different.", "r²SCAN+rVV10 can give a metal moments that are too large, or that the real one lacks, and can choose the wrong order."], "caution": "The crystal's structure or ground state is in some doubt; see the notes after the results.", "values": {"mean_charges_e": {"K": 0.79, "Np": 1.83, "Zr": 2.01, "S": -1.34}, "mean_basin_volumes_Å3": {"K": 20.5, "Np": 21.1, "Zr": 14.1, "S": 31.1}}, "structure": {"cell": {"a": 6.97, "b": 11.973, "c": 7.646, "beta": 107.29}, "sites": [["K", "2a", 0, 0, 0], ["K", "4g", 0, 0.331, 0], ["Np", "4h", 0, 0.1697, 0.5], ["Zr", "2d", 0, 0.5, 0.5], ["S", "4i", 0.255, 0, 0.7042], ["S", "8j", 0.2291, 0.342, 0.707]], "relaxed_in": "r²SCAN+rVV10", "starting_structure": "a calculated one from the Alexandria database"}, "ground_state": {"method": "r²SCAN+rVV10", "program": "our DFT code", "energy_above_hull_meV_per_atom": 23, "magnetic_order": "antiferromagnetic", "kind_of_order_is_decided_in_this_method": false}, "notes_on_the_results": {"notes": ["The remaining notes are on the crystal's structure and ground state.", "The magnetic order is undecided, since the lowest states are too close to rank with confidence."]}, "run_times": {"this_property": ["Our DFT code, r²SCAN+rVV10 single point with Bader charges (24 atoms, 180 k-points, spin-polarised): 6.3 min on 16 vCPUs (Intel Xeon)."]}}